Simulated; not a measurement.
{"formula": "V3CSe3", "space_group": "P2_1/m", "property": "Bader charges", "method": {"name": "r²SCAN, with Bader's analysis of the density", "program": "our DFT code", "known_error": "In our tests on over 100 crystals, our DFT code's and VASP's mean charges of an element differed by 0.01 e in the median, and by about 0.3 e at most, in perchlorates, where our DFT code's match a calculation with all the electrons."}, "notes": ["Sites are numbered by element in the order of the structure's list, and are given only where an element's atoms differ by 0.05 e or more.", "A Bader charge is not an oxidation state: in a salt it's usually smaller, and in an alloy it also counts how the atoms share the space.", "Our own script averages the atoms' charges, and gives any maximum of the density on a bond between two like atoms of a non-metal or metalloid to those atoms.", "Electrons between the atoms, as in an electride, count as an atom's unless the density has a maximum there.", "The remaining notes are on the crystal's structure and ground state.", "r²SCAN can give a metal moments that are too large, or that the real one lacks, and can choose the wrong order."], "values": {"mean_charges_e": {"V": 1.4, "C": -1.81, "Se": -0.79}, "charges_of_unlike_sites_e": {"V1": 1.43, "V2": 1.41, "V3": 1.36, "Se1": -0.75, "Se2": -0.88, "Se3": -0.74}, "mean_basin_volumes_Å3": {"V": 9.3, "C": 12.0, "Se": 25.3}}, "structure": {"cell": {"a": 6.959, "b": 3.289, "c": 10.132, "beta": 91.58}, "sites": [["V", "2e", 0.0891, 0.25, 0.4052], ["V", "2e", 0.1192, 0.25, 0.8004], ["V", "2e", 0.697, 0.25, 0.3836], ["C", "2e", 0.1101, 0.25, 0.607], ["Se", "2e", 0.1254, 0.25, 0.1476], ["Se", "2e", 0.6234, 0.25, 0.6179], ["Se", "2e", 0.6335, 0.25, 0.1424]], "relaxed_in": "r²SCAN", "starting_structure": "a calculated one from the Alexandria database"}, "ground_state": {"method": "r²SCAN", "program": "our DFT code", "energy_above_hull_meV_per_atom": 157, "magnetic_order": "antiferromagnetic"}, "run_times": {"this_property": ["Our DFT code, r²SCAN single point with Bader charges (28 atoms, 192 k-points, spin-polarised): 5.4 min on 16 vCPUs (AMD EPYC)."]}}